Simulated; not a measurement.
{"formula": "SrAmTiO4", "space_group": "I4mm", "property": "band gap", "method": {"name": "HSE06, without phonons or spin–orbit coupling", "program": "our DFT code", "known_error": "We have no test on such magnets, and in our tests on four magnetic dioxides of actinides HSE06 missed the measured gap by 0.3 eV on average."}, "notes": ["Whether the gap is direct is judged in the zone of the magnetic cell, which is twice as large as the crystal's primitive cell and folds its bands.", "With americium this gap may depend on the code: in our one test, of its diiodide, VASP's was 0.4 eV narrower than our DFT code's.", "HSE06 with spin–orbit coupling isn't set up here for magnets.", "Spin–orbit coupling, which is left out, splits a partly filled f shell, and may change this gap markedly.", "The remaining notes are on the crystal's structure and ground state.", "Nearly all the compounds of Am from which the hull is built are copies of like elements' compounds, so a missing competing phase is likelier than usual.", "A partly filled 5f shell has several states in r²SCAN, and a calculation can end in one that is up to 0.1 eV per atom above the lowest, with another gap and another ranking of the magnetic orders. In our tests against measurement, r²SCAN bound trivalent americium too weakly, by about 0.8 eV for each Am atom, and tetravalent by 0.4. So it can make americium divalent where it really isn't.", "The ground state's moments on americium are the spins alone, without the orbital moments that spin–orbit coupling brings. In trivalent americium, the usual kind, the orbital moment cancels the spin, so americium may really have no moment.", "r²SCAN puts the filled 5f levels of americium too high and the empty ones too low, so the real gap may be much wider than r²SCAN's, as it was by 1.5 to 2 eV in our tests of three dioxides.", "r²SCAN+U can choose the wrong magnetic order, or give one to a crystal that really has none."], "values": {"band_gap_eV": 0.75, "gap_type": "indirect", "least_direct_gap_eV": 0.85, "band_gap_with_spin_orbit_eV": null, "sizes_of_the_largest_moments_within_atomic_spheres_μB": {"Am": 6.07}}, "structure": {"cell": {"a": 3.901, "c": 12.436}, "sites": [["Sr", "2a", 0, 0, 0], ["Am", "2a", 0, 0, 0.2885], ["Ti", "2a", 0, 0, 0.6462], ["O", "2a", 0, 0, 0.4852], ["O", "2a", 0, 0, 0.8069], ["O", "4b", 0, 0.5, 0.1489]], "relaxed_in": "r²SCAN+U (U = 1.4 eV on Ti)", "starting_structure": "a guess, made by putting other elements into another crystal's structure, with its cell estimated from like compounds, by learned potentials and a fit to DFT's volumes"}, "ground_state": {"method": "r²SCAN+U", "program": "our DFT code", "energy_above_hull_meV_per_atom": 9, "band_gap_eV": 0.2, "band_gap_with_spin_orbit_eV": 0.0, "magnetic_order": "antiferromagnetic"}, "run_times": {"this_property": ["Our DFT code, HSE06 single point with band energies, 2 runs (14 atoms, 36 k-points, bands at 4 k-points, spin-polarised): 96 s to 3.5 min each on 16 vCPUs.", "Our DFT code, PBEsol+U single point (14 atoms, 3×3×3 k-mesh, spin-polarised): 21 s on 4 vCPUs (Intel Xeon).", "Our DFT code, HSE06 single point (14 atoms, 36 k-points, spin-polarised): 96 s on 16 vCPUs (Intel Xeon).", "Together these used 1.8 vCPU-hours."]}}